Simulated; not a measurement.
{"formula": "Ba2SrSi6O12N2", "space_group": "P-3", "property": "lattice thermal conductivity", "of": {"temperature_K": 600}, "method": {"name": "the phonons' Boltzmann equation with three-phonon, four-phonon and isotope scattering, and wave-like tunnelling between branches, on forces from r²SCAN", "program": "The DFT code, phono3py 4.13 and FourPhonon 1.3, with our own scripts for the force constants", "known_error": "In our test of r²SCAN near 300 K on 44 crystals that are bonded in three dimensions, it lay typically 13% above single crystals' measured values and 50% above polycrystals', and one in ten was off by a factor of 2."}, "notes": ["The crystal is taken as perfectly ordered, and any mixing of its elements on one kind of site, as in a solid solution, would usually lower the conductivity, and greatly if their masses differ widely.", "The conductivity is a mean over directions, for the perfect lattice as it is at 0 K, whether or not that survives to this temperature.", "The force constants were fitted to the forces in 62 randomly displaced supercells, with Born charges found by perturbation theory with r²SCAN.", "The strongest bonds set the cubic forces' share, which says little of a loosely held atom.", "The carriers' medians are weighted by the heat that each mode carries, and that of the free path needn't be the product of the other two. These medians follow whichever modes still carry the heat, so more scattering can raise them.", "Branches are counted from the lowest at each wavevector.", "The phonons' mesh has 343 wavevectors, and a listed mode's share of the heat is that of all its equivalent wavevectors together. The modes nearest Γ also stand for the longer waves that the mesh misses, so their shares, and those of the lowest frequencies, depend on the mesh.", "Tunnelling between branches is in the conductivity, and is left out of the shares of the heat and of the medians.", "An element's sites are numbered in the order in which the structure lists them.", "Wavevectors q are in the reciprocal axes of the conventional cell.", "The remaining notes are on the crystal's structure and ground state.", "The gap in r²SCAN is typically 20 to 30% too narrow, by our tests."], "structure": {"cell": {"a": 7.452, "c": 6.468}, "sites": [["Ba", "2d", "1/3", "2/3", 0.1065], ["Sr", "1a", 0, 0, 0], ["Si", "6g", 0.172, 0.4029, 0.6171], ["O", "6g", 0.0203, 0.324, 0.412], ["O", "6g", 0.0579, 0.3436, 0.8343], ["N", "2d", "1/3", "2/3", 0.5844]], "relaxed_in": "r²SCAN", "starting_structure": "a calculated one from the Open Quantum Materials Database"}, "values": {"conductivity_W_per_m_K": 1.9, "conductivity_by_axis_W_per_m_K": {"a": 2.2, "b": 2.2, "c": 1.1}, "isotopically_pure_conductivity_W_per_m_K": 1.9, "conductivity_in_100_nm_grains_W_per_m_K": 1.7, "conductivity_by_axis_within_one_100_nm_grain_W_per_m_K": {"a": 2.1, "b": 2.1, "c": 0.98}, "frequency_below_which_heat_is_carried_in_100_nm_grains_cm-1": {"50%": 106, "90%": 640}, "percent_of_heat_by_the_lowest_three_branches_in_100_nm_grains": 44, "lattice_thermal_diffusivity_mm2_per_s": 0.71, "isochoric_heat_capacity_MJ_per_m3_K": 2.65, "heat_carriers": {"median_free_path_nm": 2.4, "median_speed_km_per_s": 2.4, "median_lifetime_ps": 1.7, "percent_of_heat_capacity_that_carries_half_the_heat": 2.0}, "frequency_below_which_heat_is_carried_cm-1": {"50%": 75, "90%": 619}, "percent_of_heat_by_frequency_cm-1": {"0 to 100": 54, "100 to 200": 10, "200 to 300": 6, "300 to 400": 7, "400 to 500": 10, "500 to 600": 3, "600 to 700": 3, "700 to 800": 2, "over 800": 5}, "percent_of_heat_by_branch": {"1": 21, "2": 16, "3": 14, "4": 1, "5": 1, "6": 1, "7 to 69": 47}, "modes_that_carry_the_most_heat": [{"branch": 1, "at": "q = (1/7, 0, 0)", "equivalent_wavevectors": 6, "frequency_cm-1": 23, "speed_km_per_s": 3.3, "lifetime_ps": 17, "percent_of_heat": 5.9}, {"branch": 3, "at": "q = (1/7, 0, 0)", "equivalent_wavevectors": 6, "frequency_cm-1": 47, "speed_km_per_s": 5.6, "lifetime_ps": 5.3, "percent_of_heat": 5.5}, {"branch": 2, "at": "q = (1/7, 0, 0)", "equivalent_wavevectors": 6, "frequency_cm-1": 28, "speed_km_per_s": 3.7, "lifetime_ps": 8.2, "percent_of_heat": 3.7}, {"branch": 1, "at": "q = (0, 1/7, 1/7)", "equivalent_wavevectors": 6, "frequency_cm-1": 37, "speed_km_per_s": 3.2, "lifetime_ps": 10, "percent_of_heat": 3.1}, {"branch": 3, "at": "q = (0, 0, 1/7)", "equivalent_wavevectors": 2, "frequency_cm-1": 40, "speed_km_per_s": 5.3, "lifetime_ps": 8.5, "percent_of_heat": 2.9}, {"branch": 2, "at": "q = (1/7, 0, 1/7)", "equivalent_wavevectors": 6, "frequency_cm-1": 36, "speed_km_per_s": 3.2, "lifetime_ps": 9.7, "percent_of_heat": 2.9}, {"branch": 3, "at": "q = (0, 1/7, 1/7)", "equivalent_wavevectors": 6, "frequency_cm-1": 55, "speed_km_per_s": 4.6, "lifetime_ps": 3.7, "percent_of_heat": 2.3}, {"branch": 2, "at": "q = (0, 1/7, 1/7)", "equivalent_wavevectors": 6, "frequency_cm-1": 39, "speed_km_per_s": 3.5, "lifetime_ps": 5.4, "percent_of_heat": 1.9}], "heat_capacity_weighted_anharmonic_linewidth_percent_of_frequency": 3.5, "cubic_forces_at_classical_thermal_displacements_percent_of_harmonic": 19, "four_phonon_percent_of_heat_carrying_phonons_scattering": 14, "tunnelling_percent_of_conductivity": 33}, "ground_state": {"method": "r²SCAN", "program": "dft", "energy_above_hull_meV_per_atom": 0, "magnetic_order": "none"}, "notes_on_the_results": {"notes": ["The conductivity would be 13% higher without four-phonon scattering, and unchanged in the relaxation-time approximation.", "Our own correction for the longest sound waves, which phono3py's mesh samples poorly, gives 9% of the conductivity.", "The grains' walls are taken to scatter every phonon. The conductivity in grains includes 0.62 W/(m K) of tunnelling, which was calculated again with the walls' scattering added to the modes' widths. The values by axis within one grain include tunnelling.", "Tunnelling isn't calculated again for the mean values without four-phonon scattering and with one isotope of each element, but is held at 0.62 W/(m K).", "By the fitted force constants, the lowest optical mode at Γ is 87 cm⁻¹, moving the atoms mostly perpendicular to c, with 58% of its kinetic energy on Ba, 21% on O (13% on O1) and 18% on Si; and the lowest mode of the waves that double the cell, at A, is 60 cm⁻¹, moving the atoms mostly perpendicular to c, with 86% of its kinetic energy on Ba and 10% on Sr. A mode can be low because its atoms are heavy, so these shares needn't show which atom is held most loosely.", "A separate calculation of its harmonic spectrum, by frozen waves, found no imaginary mode at its own wavevectors."]}, "run_times": {"this_property": ["Drawing of randomly displaced supercells: 3 s on 4 vCPUs (AMD EPYC).", "r²SCAN single point, 60 runs: from 5 s (69 atoms, 4 k-points) to 27 s (115 atoms, 2×2×2 k-mesh) on 16 vCPUs (AMD EPYC), summing to 11 min.", "r²SCAN single point, 6 runs (2 k-points): from 14 s to 26 s (both of those: 92 atoms) on 4 vCPUs (AMD EPYC), summing to 1.9 min.", "r²SCAN DFPT permittivity and Born charges with their ground state (23 atoms, 36 k-points, further k-points of its own for the field's response): 12 s on 16 vCPUs (AMD EPYC).", "phono3py and FourPhonon, phonon Boltzmann transport with three-phonon scattering and randomly sampled four-phonon processes, after a fit of force constants to given forces (23 atoms, 343 three-phonon q-points): 5.0 min on 16 vCPUs (AMD EPYC).", "Together these used 4.6 vCPU-hours."]}}